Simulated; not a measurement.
{"material": "amorphous SiO₂/largely crystalline HfO₂ with an oxide layer of 75% Tc and 25% B", "family": "dipole layers between amorphous silica and largely crystalline hafnia", "design": {"dopant": "B", "codopant": "Tc", "share": 75}, "added_cations_1e14_per_cm2": {"B": 1.81, "Tc": 5.44}, "method": "Learned potentials made this structure. NEP89 quenched the two films, and PET-MAD relaxed them, and then, with every mass set to 25 u, melted the middle of the stack at 5000 K, held it at 3200 K for 4.5 ps, cooled it to 1400 K in 9 ps and then to 100 K, and relaxed it. r²SCAN at 500 eV (PAW, Γ point, dipole correction) then relaxed it for up to 12 steps, towards 0.12 eV/Å. Atoms tagged 0 stayed where the potentials put them, and those tagged 2 moved as one body. The undoped stacks' and crystalline oxides' values were calculated beforehand in the DFT code, with the same PAW files. A threshold shift is the vacuum step of a blank, which is the same stack with a layer of HfO₂, less this stack's. In trials with Tc alone, no chain of bonds joined the silica to the hafnia in 8 of 11 cells. The shift of such a cell is that of two separate faces with the oxide between them, and not of a bonded gate stack.", "check_against_measurements": "This method missed its check: for six elements, differences between mean shifts were 0.32 V off, where 0.25 was allowed and predicting no change gives 0.44. That supports a large change's direction, and not its size. The other quantities are unchecked. No measured shift was compared for B. No measured shift was compared for Tc.", "limits": "There is no silicon channel, gate metal or fixed charge, and the layer was put at the interface by hand. The potentials have no explicit long-range electrostatics. PET-MAD's energies favour large dipoles more than r²SCAN's do, so it probably exaggerates differences between layers. The slab's free faces can set its gap. The melt's height is fixed by an assumed volume for each oxide, which the added thickness mostly repeats.", "note": "This is one small glass. Its step scatters from glass to glass by 0.6 to 1.2 V, depending on the layer, so only the mean of many is a prediction. A state's shares are as the DFT code divides it among the atoms, and another division would give other shares.", "zero_of_the_shifts": "The blank only adds HfO₂ to HfO₂, which should shift nothing, yet its vacuum step lies 0.26 ± 0.05 V from that of the stack with no layer, for an unknown cause. So the zero of these shifts is unsure by about that much, and those from the blank were mostly more negative than the measured ones.", "r2SCAN": {"vacuum_step_hafnia_less_silica_eV": -1.271, "slab_gap_eV": 1.151, "highest_filled_state_shares": {"Si": 0.0, "O": 0.95, "Hf": 0.05, "Tc": 0.0, "B": 0.0}, "lowest_empty_state_shares": {"Si": 0.0, "O": 0.44, "Hf": 0.04, "Tc": 0.52, "B": 0.0}, "threshold_shift_V": -0.661, "largest_force_left_eV_per_angstrom": 1.083, "dopants": {"B": {"effective_coordination_number": 2.89, "oxygen_bond_angstrom": 1.367, "share_of_its_oxygens_on_Si": 0.0, "share_of_its_oxygens_on_Hf": 1.0}, "Tc": {"effective_coordination_number": 4.03, "oxygen_bond_angstrom": 1.738, "share_of_its_oxygens_on_Si": 0.07, "share_of_its_oxygens_on_Hf": 0.44}}, "Si_O_Si_bridges": 47, "oxygens_on_one_Si": 2, "O_O_bonds": 0}, "structure_from_the_learned_potentials": {"cell_angstrom": [10.5, 10.5, 32.0], "elements": "Si O O O O Si Si O O O Si O Si O O Si Si O Si Si O O O O O O O Si O O Si O O O O O O O Si O Si Si O O Si O Si O O O O Si O O O O Si O O O Si O O Si O O Si O O Si Si Si O Hf Hf O O O O O O O O Hf O Hf O O O O O Hf O Hf O Hf O O O O O Hf Hf O O Hf Hf O O O O O Hf Hf O O O O Hf Hf O O O O Hf Hf O O O O Hf Hf O O Hf Hf O Hf Hf O O O Hf O O Tc O O B Tc O O O O O Tc B O Tc O O O O O Tc O O O O Tc O O O O O O", "tags": "00000101101101110010101010110010110000110110010101101101111000011010010022122212111111222121212112212111221211122211112212211211122222211221221111111111111111111111111111111111", "positions_angstrom": [[2.89, 8.423, 6.034], [7.888, 6.806, 6.382], [8.286, 2.009, 7.36], [9.665, 8.575, 5.886], [4.387, 8.602, 5.458], [9.018, 2.74, 11.701], [6.776, 9.222, 8.915], [4.169, 3.524, 9.918], [0.588, 5.053, 13.18], [8.072, 8.752, 8.051], [0.22, 9.402, 12.296], [0.212, 5.526, 10.617], [1.938, 3.24, 7.101], [7.265, 0.075, 9.673], [8.699, 6.124, 13.496], [9.166, 5.35, 10.138], [1.843, 8.073, 8.575], [3.144, 2.26, 6.621], [8.323, 7.21, 12.358], [1.388, 6.0, 6.576], [5.95, 2.039, 10.8], [4.971, 0.527, 5.869], [1.639, 8.68, 12.563], [1.742, 9.541, 5.676], [8.632, 3.868, 10.585], [8.966, 5.626, 8.57], [8.328, 6.488, 10.914], [9.599, 4.807, 13.753], [0.643, 9.047, 8.034], [0.4, 2.81, 6.797], [0.583, 1.144, 10.285], [2.182, 4.626, 6.338], [4.233, 8.253, 11.911], [8.996, 3.452, 13.145], [7.006, 9.18, 5.624], [5.868, 2.868, 6.313], [1.496, 6.551, 8.107], [10.315, 5.756, 6.278], [2.692, 7.885, 11.618], [6.163, 8.276, 10.081], [8.16, 8.385, 6.457], [6.857, 0.756, 11.089], [8.145, 1.385, 11.821], [10.125, 0.452, 6.406], [8.85, 5.644, 6.947], [2.182, 1.491, 10.216], [0.329, 9.528, 6.496], [2.245, 8.236, 10.101], [4.987, 1.571, 8.372], [10.49, 2.228, 11.322], [2.469, 6.318, 11.859], [9.874, 1.693, 7.378], [0.278, 10.174, 10.884], [6.07, 10.156, 11.961], [2.157, 7.042, 5.598], [6.822, 7.757, 12.586], [5.79, 8.584, 11.647], [2.092, 3.844, 11.36], [9.446, 8.404, 12.374], [5.635, 9.435, 7.788], [4.702, 1.822, 6.78], [6.578, 3.609, 8.674], [3.113, 8.473, 7.651], [1.334, 5.188, 11.752], [0.07, 0.031, 13.484], [1.97, 3.516, 8.686], [2.634, 3.069, 10.077], [10.328, 1.296, 8.863], [8.047, 4.34, 6.483], [5.457, 2.71, 9.437], [7.188, 3.207, 7.205], [5.518, 9.542, 6.175], [3.47, 2.031, 24.714], [10.47, 0.561, 26.107], [8.991, 7.354, 20.996], [6.966, 2.03, 24.718], [5.215, 4.518, 26.484], [5.221, 6.959, 26.535], [8.428, 0.557, 22.25], [5.222, 9.768, 26.48], [6.979, 8.11, 21.191], [5.118, 5.884, 22.638], [8.544, 0.889, 19.323], [3.627, 9.844, 22.393], [0.513, 8.254, 21.187], [7.539, 4.742, 19.156], [10.467, 4.559, 24.527], [10.464, 7.282, 24.722], [10.475, 9.81, 24.523], [9.106, 9.316, 20.182], [1.722, 9.765, 26.478], [5.155, 7.189, 20.97], [3.467, 4.559, 24.528], [3.483, 4.628, 22.432], [10.468, 2.033, 24.721], [6.755, 4.588, 22.341], [1.727, 9.288, 23.0], [3.468, 7.28, 24.724], [8.716, 4.518, 26.482], [6.224, 5.471, 20.516], [6.972, 7.278, 24.715], [0.045, 4.718, 22.396], [6.809, 7.412, 17.824], [1.764, 5.977, 22.507], [1.722, 1.706, 26.53], [3.471, 0.56, 26.105], [6.542, 10.354, 16.495], [8.714, 6.963, 26.542], [3.328, 8.204, 16.379], [5.742, 0.918, 14.954], [8.879, 3.29, 22.877], [3.474, 9.805, 24.523], [6.968, 5.812, 26.111], [8.716, 3.148, 25.009], [5.14, 3.376, 22.876], [5.131, 8.52, 22.91], [0.164, 9.163, 16.07], [7.296, 3.305, 20.81], [6.967, 0.563, 26.109], [8.718, 8.398, 25.006], [0.162, 5.967, 20.699], [1.716, 4.515, 26.483], [8.722, 9.771, 26.474], [2.924, 3.441, 20.706], [8.905, 2.158, 21.168], [1.717, 8.396, 25.006], [8.305, 6.622, 19.254], [3.372, 5.904, 20.681], [8.94, 7.079, 16.64], [5.216, 1.711, 26.537], [5.217, 3.15, 25.009], [5.221, 8.396, 25.008], [1.712, 6.957, 26.536], [6.969, 9.808, 24.526], [10.463, 5.811, 26.112], [6.892, 9.726, 22.407], [1.702, 3.408, 22.914], [1.719, 3.148, 25.007], [3.465, 5.81, 26.114], [8.603, 5.731, 22.192], [8.716, 1.711, 26.536], [6.969, 4.556, 24.527], [10.397, 9.831, 22.383], [2.433, 0.192, 15.675], [1.102, 6.52, 16.155], [3.123, 9.774, 16.935], [8.353, 10.276, 15.218], [1.754, 7.031, 19.029], [8.192, 1.85, 18.309], [5.13, 2.63, 14.957], [10.267, 5.124, 18.089], [6.364, 8.428, 16.206], [1.556, 1.843, 19.029], [0.137, 3.358, 20.809], [7.46, 1.49, 17.267], [1.829, 6.988, 20.68], [8.441, 9.97, 19.221], [6.66, 5.407, 17.602], [10.134, 5.858, 16.587], [2.728, 0.901, 21.3], [3.824, 2.773, 13.894], [4.722, 10.456, 17.401], [7.69, 9.426, 18.224], [10.373, 1.382, 16.1], [1.712, 2.18, 20.643], [8.858, 8.541, 22.867], [4.633, 3.045, 16.514], [3.228, 8.323, 21.063], [2.091, 9.754, 18.274], [10.06, 10.484, 15.246], [0.288, 1.084, 21.466], [8.632, 3.078, 18.648], [6.359, 3.679, 14.458], [5.36, 0.283, 21.844], [5.325, 7.644, 19.032], [9.682, 4.571, 15.364]]}, "structure_after_r2SCAN": {"cell_angstrom": [10.5, 10.5, 32.0], "elements": "Si O O O O Si Si O O O Si O Si O O Si Si O Si Si O O O O O O O Si O O Si O O O O O O O Si O Si Si O O Si O Si O O O O Si O O O O Si O O O Si O O Si O O Si O O Si Si Si O Hf Hf O O O O O O O O Hf O Hf O O O O O Hf O Hf O Hf O O O O O Hf Hf O O Hf Hf O O O O O Hf Hf O O O O Hf Hf O O O O Hf Hf O O O O Hf Hf O O Hf Hf O Hf Hf O O O Hf O O Tc O O B Tc O O O O O Tc B O Tc O O O O O Tc O O O O Tc O O O O O O", "tags": "00000101101101110010101010110010110000110110010101101101111000011010010022122212111111222121212112212111221211122211112212211211122222211221221111111111111111111111111111111111", "positions_angstrom": [[2.89, 8.423, 6.034], [7.888, 6.806, 6.382], [8.286, 2.009, 7.36], [9.665, 8.575, 5.886], [4.387, 8.602, 5.458], [8.993, 2.809, 11.742], [6.776, 9.222, 8.915], [4.167, 3.537, 9.909], [0.596, 5.086, 13.195], [8.072, 8.752, 8.051], [0.188, 9.444, 12.356], [0.199, 5.555, 10.629], [1.938, 3.24, 7.101], [7.286, 0.07, 9.678], [8.689, 6.15, 13.456], [9.151, 5.4, 10.148], [1.843, 8.073, 8.575], [3.144, 2.26, 6.621], [8.304, 7.253, 12.34], [1.388, 6.0, 6.576], [5.933, 2.026, 10.783], [4.971, 0.527, 5.869], [1.614, 8.725, 12.575], [1.742, 9.541, 5.676], [8.575, 3.955, 10.657], [8.966, 5.626, 8.57], [8.34, 6.591, 10.872], [9.611, 4.864, 13.785], [0.643, 9.047, 8.034], [0.4, 2.81, 6.797], [0.554, 1.197, 10.309], [2.182, 4.626, 6.338], [4.209, 8.312, 11.911], [9.015, 3.482, 13.215], [7.006, 9.18, 5.624], [5.868, 2.868, 6.313], [1.496, 6.551, 8.107], [10.315, 5.756, 6.278], [2.668, 7.935, 11.624], [6.139, 8.299, 10.086], [8.16, 8.385, 6.457], [6.873, 0.773, 11.081], [8.137, 1.439, 11.826], [10.125, 0.452, 6.406], [8.85, 5.644, 6.947], [2.156, 1.518, 10.238], [0.329, 9.528, 6.496], [2.218, 8.265, 10.104], [4.987, 1.571, 8.372], [10.459, 2.322, 11.304], [2.45, 6.369, 11.866], [9.874, 1.693, 7.378], [0.227, 10.256, 10.968], [6.096, 10.176, 11.97], [2.157, 7.042, 5.598], [6.791, 7.764, 12.585], [5.773, 8.614, 11.65], [2.108, 3.899, 11.356], [9.411, 8.454, 12.404], [5.635, 9.435, 7.788], [4.702, 1.822, 6.78], [6.578, 3.609, 8.674], [3.113, 8.473, 7.651], [1.327, 5.226, 11.755], [0.024, -0.012, 13.626], [1.97, 3.516, 8.686], [2.632, 3.086, 10.087], [10.328, 1.296, 8.863], [8.047, 4.34, 6.483], [5.451, 2.715, 9.434], [7.188, 3.207, 7.205], [5.518, 9.542, 6.175], [3.008, 2.288, 24.983], [10.008, 0.817, 26.376], [8.533, 7.647, 21.234], [6.504, 2.287, 24.987], [4.753, 4.774, 26.752], [4.759, 7.216, 26.803], [7.945, 0.831, 22.55], [4.76, 10.024, 26.749], [6.559, 8.381, 21.426], [4.639, 6.15, 22.849], [8.172, 1.216, 19.56], [3.164, 10.059, 22.666], [0.051, 8.463, 21.468], [7.13, 5.007, 19.399], [10.005, 4.815, 24.795], [10.002, 7.538, 24.99], [10.013, 10.066, 24.791], [8.692, 9.656, 20.515], [1.261, 10.021, 26.746], [4.734, 7.486, 21.189], [3.005, 4.816, 24.797], [3.033, 4.913, 22.711], [10.006, 2.29, 24.989], [6.307, 4.822, 22.59], [1.266, 9.546, 23.266], [3.006, 7.536, 24.993], [8.254, 4.775, 26.751], [5.828, 5.764, 20.786], [6.51, 7.534, 24.984], [-0.398, 4.986, 22.684], [6.456, 7.69, 18.081], [1.323, 6.19, 22.781], [1.26, 1.963, 26.799], [3.009, 0.817, 26.374], [6.382, 10.586, 16.623], [8.252, 7.219, 26.81], [3.096, 8.649, 16.869], [5.458, 0.868, 15.001], [8.374, 3.578, 23.154], [3.012, 10.061, 24.792], [6.506, 6.068, 26.38], [8.254, 3.405, 25.278], [4.696, 3.647, 23.124], [4.704, 8.765, 23.172], [-0.053, 9.668, 16.448], [6.869, 3.567, 21.042], [6.505, 0.819, 26.378], [8.256, 8.654, 25.275], [-0.182, 6.19, 20.841], [1.254, 4.771, 26.751], [8.26, 10.028, 26.743], [2.462, 3.764, 20.965], [8.451, 2.406, 21.476], [1.256, 8.652, 25.275], [7.964, 6.86, 19.475], [2.885, 6.17, 20.834], [8.62, 7.167, 16.765], [4.754, 1.968, 26.805], [4.755, 3.407, 25.278], [4.759, 8.653, 25.276], [1.25, 7.213, 26.805], [6.507, 10.064, 24.794], [10.001, 6.067, 26.381], [6.427, 9.994, 22.675], [1.239, 3.6, 23.149], [1.257, 3.405, 25.275], [3.003, 6.066, 26.382], [8.232, 6.011, 22.415], [8.254, 1.967, 26.805], [6.507, 4.812, 24.796], [9.947, 10.067, 22.641], [2.254, 0.686, 16.287], [0.802, 6.966, 16.194], [3.013, 10.218, 17.457], [8.149, 10.456, 15.232], [1.347, 7.515, 19.231], [7.928, 2.129, 18.46], [4.675, 2.33, 14.282], [10.216, 5.39, 18.156], [6.128, 8.667, 16.43], [1.007, 2.083, 19.466], [-0.371, 3.658, 21.108], [7.445, 1.664, 17.32], [1.369, 7.174, 20.866], [8.08, 10.289, 19.491], [6.218, 5.696, 17.888], [9.949, 6.102, 16.661], [2.303, 1.209, 21.663], [3.494, 1.851, 13.156], [4.683, 10.861, 17.712], [7.397, 9.684, 18.484], [10.107, 1.798, 15.822], [1.269, 2.481, 21.055], [8.387, 8.807, 23.132], [3.962, 3.279, 15.505], [2.779, 8.535, 21.368], [2.152, 10.237, 18.914], [9.845, 10.737, 15.306], [-0.172, 1.38, 21.85], [8.208, 3.409, 18.774], [5.853, 3.253, 13.487], [4.884, 0.513, 22.083], [4.948, 7.96, 19.275], [9.662, 4.775, 15.417]]}, "run_times": ["melt and quench of 2 cells with the learned potential PET-MAD, 64 runs (176 atoms): 3,810 to 7,221 s each on 4 vCPUs (AMD EPYC).", "r²SCAN relaxation, 127 runs (176 atoms): 197 to 989 s each on 16 vCPUs (AMD EPYC, Intel Xeon).", "HSE06 single point, 3 runs (176 atoms): 1,290 to 1,454 s each on 16 vCPUs (AMD EPYC, Intel Xeon)."]}